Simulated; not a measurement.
{"formula": "TlSrIn2Br5", "space_group": "Cmc2_1", "property": "Bader charges", "method": {"name": "r²SCAN+rVV10, with Bader's analysis of the density", "program": "our DFT code", "known_error": "In our tests on over 100 crystals, our DFT code's and VASP's mean charges of an element differed by 0.01 e in the median, and by about 0.3 e at most, in perchlorates, where our DFT code's match a calculation with all the electrons."}, "notes": ["Sites are numbered by element in the order of the structure's list, and are given only where an element's atoms differ by 0.05 e or more.", "A Bader charge is not an oxidation state: in a salt it's usually smaller, and in an alloy it also counts how the atoms share the space.", "Our own script averages the atoms' charges, and gives any maximum of the density on a bond between two like atoms of a non-metal or metalloid to those atoms.", "The values leave out spin–orbit coupling.", "The remaining notes are on the crystal's structure and ground state.", "Without spin–orbit coupling, the gap in r²SCAN+rVV10 of a halide of Tl or Pb is typically about 10% too narrow.", "With spin–orbit coupling a gap in r²SCAN+rVV10 is usually too narrow, so it needn't be nearer the real one than the gap without."], "caution": "The crystal's structure or ground state is in some doubt; see the notes after the results.", "structure": {"cell": {"a": 4.401, "b": 19.533, "c": 15.616}, "sites": [["Tl", "4a", 0, 0.0504, 0], ["Sr", "4a", 0, 0.2591, 0.4103], ["In", "4a", 0, 0.3653, 0.1697], ["In", "4a", 0, 0.4237, 0.7797], ["Br", "4a", 0, 0.0238, 0.6843], ["Br", "4a", 0, 0.105, 0.4249], ["Br", "4a", 0, 0.214, 0.0393], ["Br", "4a", 0, 0.2511, 0.7751], ["Br", "4a", 0, 0.4114, 0.3638]], "relaxed_in": "r²SCAN+rVV10", "starting_structure": "a calculated one from the Alexandria database"}, "values": {"mean_charges_e": {"Tl": 0.66, "Sr": 1.58, "In": 0.73, "Br": -0.74}, "charges_of_unlike_sites_e": {"Br1": -0.7, "Br2": -0.74, "Br3": -0.77, "Br4": -0.78, "Br5": -0.7}, "mean_basin_volumes_Å3": {"Tl": 35.0, "Sr": 19.4, "In": 34.1, "Br": 41.2}}, "ground_state": {"method": "r²SCAN+rVV10", "program": "our DFT code", "energy_above_hull_meV_per_atom": 96, "magnetic_order": "none"}, "notes_on_the_results": {"notes": ["The basins leave out 2% of the cell, where the density is under 0.001 electrons per bohr³.", "The remaining notes are on the crystal's structure and ground state.", "The crystal's relaxation moved far from the starting structure."]}, "run_times": {"this_property": ["Our DFT code, r²SCAN+rVV10 single point with Bader charges (18 atoms, 80 k-points): 25 s on 16 vCPUs (Intel Xeon)."]}}